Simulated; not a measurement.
{"formula": "BaAgP3O9", "space_group": "P2_12_12_1", "property": "point defect", "of": {"defect": "interstitial H"}, "method": {"name": "DD-RSH-CAM supercell at one k-point, with the atoms held where r²SCAN left them after a search in PBEsol, and corrected for its size", "program": "VASP 6.6.1, with our DFT code for the band gap and the permittivities, and pydefect 0.10.1 for the correction", "known_error": "Hydrogen's levels were 0.13 eV from measured ones on average in eight semiconductors, though in wide gaps it came out deep where a shallow state is also seen."}, "notes": ["Charges from +1 to −1 were calculated, in a supercell of 112 atoms whose images lie 11.8 Å apart. There, at one mean-value k-point, away from Γ, VASP relaxed twelve defect structures with PBEsol, and then, with r²SCAN, the best at each charge that the defect held. A relaxation stops, often at its first step in the second functional, once it is predicted to gain under 4 meV more in the first or 8 meV in the second, and that gain is counted. One that runs out of steps may have up to 50 meV left. The size correction (after Kumagai and Oba) uses a static permittivity of 6.3 to 7.2 by axis.", "VASP then ran DD-RSH-CAM on four of the defect's structures and on the perfect cell, with the atoms held. Those are the states that were stable in r²SCAN or might become so, and the hybrid hasn't tested any other charge. The valence-band top is the perfect cell's highest level, moved by r²SCAN's step from its k-point to the true top, and the gap of 8.0 eV is DD-RSH-CAM's by our DFT code. DD-RSH-CAM's share of exact exchange falls from 100% at short range to 37% at long range, which is the inverse of the crystal's electronic permittivity, and is half way between at 0.3 Å.", "Only its likeliest places were calculated, so a lower one may have been missed. Only the nearest neighbours are listed, so longer bonds may be left out.", "In our tests on nine oxides of Zn, Cd or main-group metals, DD-RSH-CAM's gap was always wider than the measured one, by 0.7 eV on average. So this gap may be too wide, and levels may lie nearer one edge or both than is given.", "The remaining notes are on the crystal's structure and ground state.", "r²SCAN puts Cu's and Ag's filled d levels too high, so such a compound's gap is typically 0.8 to 1.5 eV too narrow, and can close."], "caution": "Some of these results are doubtful; see the notes after them.", "structure": {"cell": {"a": 5.91, "b": 11.113, "c": 12.358}, "sites": [["Ag", "4a", 0.1029, 0.0166, 0.3665], ["Ba", "4a", 0.0958, 0.3904, 0.4187], ["P", "4a", 0.0896, 0.2956, 0.6854], ["P", "4a", 0.1055, 0.6537, 0.6432], ["P", "4a", 0.1113, 0.9138, 0.6317], ["O", "4a", -0.0075, 0.0627, 0.9308], ["O", "4a", 0.0139, 1.001, 0.5526], ["O", "4a", 0.0837, 0.1797, 0.763], ["O", "4a", 0.0766, 0.4021, 0.7732], ["O", "4a", 0.1062, 0.7815, 0.5806], ["O", "4a", 0.1154, 0.7979, 0.886], ["O", "4a", 0.1633, 0.0587, 0.1796], ["O", "4a", 0.1733, 0.3673, 0.1978], ["O", "4a", 0.1886, 0.6994, 0.1287]], "relaxed_in": "r²SCAN", "starting_structure": "a measured one from the Crystallography Open Database"}, "values": {"host_band_gap_eV": 8.04, "stable_charges": [1, -1], "transition_levels": [{"charges": "+1/-1", "above_valence_band_eV": 5.3, "below_conduction_band_eV": 2.74}]}, "ground_state": {"method": "r²SCAN", "program": "our DFT code", "energy_above_hull_meV_per_atom": 0, "magnetic_order": "none"}, "notes_on_the_results": {"notes": ["As the Fermi level rises through the gap, the defect's charge goes from +1 to −1. (+1/−1) lies 5.30 eV above the valence-band top and 2.74 eV below the conduction-band bottom. It takes more than one electron at once (negative U), and there the charge 0 lies 1.61 eV higher.", "Counting from the valence-band top, the study from r²SCAN's energies, in HSE06's gap of 5.1 eV, has (+1/−1) at 3.09 eV. That puts (+1/−1) 2.03 eV below HSE06's conduction-band bottom.", "At a charge of +1, it has 1 O at 1.06 Å, and 2 O atoms have moved 0.7 to 0.8 Å towards it. At a charge of −1, it has 1 P at 1.45 Å.", "At a charge of −1, DD-RSH-CAM leaves a force of 0.8 eV/Å, net of any in the perfect cell, on an atom, so that state might gain up to some tenths of an eV by relaxing."]}, "run_times": {"this_property": ["Our DFT code, r²SCAN DFPT permittivity and Born charges with their ground state (56 atoms, 12 k-points, further k-points of its own for the field's response): 79 s on 16 vCPUs (AMD EPYC).", "Our DFT code, RPA@r²SCAN dielectric matrix at one q-point with its ground state (56 atoms, 2 k-points, 3,386 empty bands, 100 eV screening cutoff): 6.4 min on 16 vCPUs (AMD EPYC).", "Our DFT code, DD-RSH-CAM single point (56 atoms, 8 k-points): 4.7 min on 32 vCPUs (AMD EPYC).", "Our DFT code, DD-RSH-CAM's screened stand-in single point with band energies (56 atoms, 8 k-points, bands at 1 k-point): 5.7 min on 32 vCPUs (AMD EPYC).", "Our DFT code, r²SCAN single point (56 atoms, 12 k-points): 60 s on 4 vCPUs (AMD EPYC).", "Our DFT code, HSE06 single point with band energies (56 atoms, 8 k-points, bands at 1 k-point): 4.8 min on 32 vCPUs (AMD EPYC).", "Our DFT code, r²SCAN single point with band energies (56 atoms, 45 k-points, bands at 4 k-points): 41 s on 16 vCPUs (AMD EPYC).", "Our DFT code, r²SCAN DFPT Γ-point phonons, permittivity and Born charges with their ground state (56 atoms, 12 k-points, further k-points of its own for the field's response): 6.8 min on 16 vCPUs (AMD EPYC).", "pydefect, finite-size charge corrections, 18 runs: 2 to 4 s each on 4 vCPUs, summing to 49 s.", "Its runs, timed or not, include those on the perfect crystal, and the semilocal search for the defect's structures."]}}